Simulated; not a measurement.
{"formula": "SnP2O6", "space_group": "P2_1/c", "property": "relaxed structure and formation energy", "method": {"name": "r²SCAN+rVV10", "program": "dft", "known_error": "On layered crystals in our tests, it missed measured formation enthalpies by 0.08 eV per atom and volumes by 1.9% on average. Its competing phases and elements may have used any of our builds. Put on one zero, their energies agreed within 0.13 meV per atom in nine of ten, but about one magnetic run in fifty ended in another state."}, "notes": ["The values with spin–orbit coupling rest on a further run, with no atom moved. All the others leave it out.", "The hull is built from a list of measured and predicted phases of these elements, in the same method. Most of those were relaxed by a learned potential and then loosely by DFT, which in a few left the potential's cell as it was.", "A label such as P1 counts that element's sites, in the structure's order.", "The formation energy is relative to grey Sn, black P (measured enthalpies usually start from red P or else from white P, which lies higher) and O₂ molecules.", "The gap in r²SCAN+rVV10 is typically 20 to 30% too narrow, by our tests."], "values": {"formation_energy_eV_per_atom": -2.153, "energy_above_hull_meV_per_atom": 21, "cohesive_energy_eV_per_atom": 5.23, "band_gap_eV": 4.74, "gap_is_direct": false, "least_direct_gap_eV": 4.86, "density_g_per_cm3": 3.55, "volume_Å3_per_atom": 14.39, "magnetic_order": "none", "formation_energy_with_spin_orbit_eV_per_atom": -2.149, "band_gap_with_spin_orbit_eV": 4.71, "least_direct_gap_with_spin_orbit_eV": 4.84, "dimensions_of_bonding": 2, "is_polar": false, "nearest_neighbours_Å": {"P–O": 1.48, "Sn–O": 2.15}, "neighbours": {"Sn": "4 O at 2.15 to 2.39 Å [SnO₄, all to one side, with angles of 74 to 146°]", "P1 and P2": "4 O at 1.48 to 1.61 Å", "O1, O2, O3 and O5": "1 P at 1.48 to 1.50 Å and 1 Sn at 2.15 to 2.39 Å (P–O–Sn 125 to 152°)", "O4 and O6": "2 P at 1.60 to 1.61 Å (130° apart)"}, "shortest_distances_of_other_pairs_Å": {"Sn–Sn": 3.93}, "lowest_mixture_of_other_formulas": [{"formula": "SnP2O7", "space_group": "P-1", "share_of_atoms": 0.794, "formation_energy_eV_per_atom": -2.277, "structure_is_from": "the Materials Project"}, {"formula": "Sn2P2O7", "space_group": "P-1", "share_of_atoms": 0.175, "formation_energy_eV_per_atom": -2.099, "structure_is_from": "the Materials Project"}, {"formula": "P", "share_of_atoms": 0.032}], "energy_above_that_mixture_meV_per_atom": 21}, "measured": ["Measured on Sn(PO3)2 (amorphous): density 3.38 g/cm³ (296 K)."], "structure": {"cell": {"a": 5.459, "b": 12.865, "c": 7.387, "beta": 93.21}, "sites": [["Sn", "4e", 0.1204, 0.0637, 0.2295], ["P", "4e", 0.37, 0.6412, 0.9828], ["P", "4e", 0.4668, 0.6463, 0.6013], ["O", "4e", 0.1405, 0.5857, 0.9231], ["O", "4e", 0.2989, 0.555, 0.5744], ["O", "4e", 0.2986, 0.1521, -0.0101], ["O", "4e", 0.2963, 0.7445, 0.5445], ["O", "4e", 0.4717, 0.0935, 0.3673], ["O", "4e", 0.466, 0.162, 0.6865]], "relaxed_in": "r²SCAN+rVV10", "before_relaxation": {"source": "a calculated one from the Alexandria database", "space_group": "P2_1/c", "cell": {"a": 5.976, "b": 13.423, "c": 7.449, "beta": 90.54}, "sites": [["Sn", "4e", 0.1446, 0.0532, 0.2347], ["P", "4e", 0.3933, 0.6422, 0.9847], ["P", "4e", 0.4712, 0.6483, 0.5942], ["O", "4e", 0.1807, 0.5869, 0.9431], ["O", "4e", 0.3085, 0.5632, 0.5705], ["O", "4e", 0.3121, 0.149, 0.0047], ["O", "4e", 0.3243, 0.7468, 0.5462], ["O", "4e", 0.4505, 0.0989, 0.3762], ["O", "4e", 0.4646, 0.1612, 0.6957]]}}, "notes_on_the_results": {"notes": ["DFT reaches this structure both by itself and after a learned potential has taken the relaxation's first steps. No distortion of lower symmetry was looked for, except any that an order of spins or orbitals brings, so the crystal may be unstable against one.", "Through its 4 O, Sn shares corners with 4 P. Through its 4 O, each P shares corners with 2 Sn and 2 P (P–O–P 130°).", "The strongest bonds, judged by their lengths, form layers, and the shortest contact between those is O–O at 2.95 Å.", "Another structure of this formula, one from the Materials Project in space group Pbca, lies 2 meV per atom above the crystal, which counts as a tie, and its volume is about 4% larger.", "No moments survive from a start with parallel spins.", "The band gap is indirect, from a point near k = (0.34, 0.01, −0.13) to a point near k = (0.07, 0.02, 0.3). The least direct gap lies at a point near k = (0.03, 0.04, 0.27). Here k is in the reciprocal axes of the conventional cell."]}, "run_times": {"relaxation_and_ground_state": ["The learned potential PET-MAD, first guess at the structure, which DFT may not use (36 atoms): 28 s on 4 vCPUs (AMD EPYC).", "r²SCAN+rVV10 single point, 2 runs (36 atoms, spin-polarised): 14 s (16 k-points) and 15 s (18 k-points) on 16 vCPUs (AMD EPYC).", "r²SCAN+rVV10 single point (36 atoms, 12 k-points): 17 s on 4 vCPUs (AMD EPYC).", "r²SCAN+rVV10 relaxation, 5 runs (36 atoms): from 7 s (24 k-points, 2 steps) to 24 s (16 k-points, 11 steps) on 16 vCPUs (AMD EPYC), summing to 73 s.", "r²SCAN+rVV10 single point with band energies, 3 runs (36 atoms, 24 k-points): from 18 s (bands at 44 k-points) to 26 s (bands at 80 k-points) on 16 vCPUs (AMD EPYC), summing to 62 s.", "r²SCAN+rVV10+SOC single point with band energies (36 atoms, 12 k-points, bands at 16 k-points): 29 s on 16 vCPUs (AMD EPYC).", "Together these used 54 vCPU-minutes."]}}